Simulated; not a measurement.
{"formula": "Sc8C3N", "space_group": "R-3m", "property": "surface energy and work function", "of": {"face": "(0 0 0 1)", "termination": "4 Sc, with C3N at 1.23 Å beneath it as cut"}, "method": {"name": "r²SCAN on a slab", "program": "dft", "known_error": "In our r²SCAN tests, work functions were 0.2 eV too low on average and up to 0.7 (37 faces of 16 crystals), and five elements' mean surface energies within 21% of measurement; compounds' are untested."}, "notes": ["The surface stress is rough: in our test on one face of a metal, it went from 0.8 to 1.9 N/m with the mesh and the thickness.", "The cut breaks 31.7 Sc–Sc (3.53 to 3.56 Å) bonds per nm², for the two new faces together.", "The slab is bare and stoichiometric. A learned potential (PET-OMat) chose its cut and starting positions, from which r²SCAN relaxed it. A reconstruction may have been missed, and no other thickness was tried."], "structure": {"cell": {"a": 6.607, "c": 16.362}, "sites": [["Sc", "6c", 0, 0, 0.243], ["Sc", "18h", 0.1661, 0.8339, 0.575], ["C", "9d", 0.5, 0, 0.5], ["N", "3b", 0, 0, 0.5]], "relaxed_in": "r²SCAN", "starting_structure": "a calculated one from the Alexandria database", "slab": {"atoms": 24, "thickness_A": 10.9, "surface_cell": {"a": 6.61, "b": 6.61, "gamma": 120.0}}}, "values": {"surface_energy_J_per_m2": 1.31, "work_function_eV": 4.29, "tensile_surface_stress_averaged_over_directions_N_per_m": -0.1, "outer_atoms_move_out_from_slab_middle_A": {"Sc": -0.07}}, "ground_state": {"method": "r²SCAN", "program": "dft", "energy_above_hull_meV_per_atom": 0, "magnetic_order": "none"}, "run_times": {"this_property": ["The learned potential PET-OMat, first guess at the structure, which DFT may not use (12 atoms): 8 s on 4 vCPUs (Intel Xeon).", "The learned potential PET-OMat, screening and relaxations of candidate slabs, 3 runs (at most 112 atoms): from 54 s (1 face) to 2.8 min (12 faces) on 16 vCPUs (AMD EPYC), summing to 5.7 min.", "r²SCAN relaxation in a fixed cell (24 atoms, 36 k-points, cell with vacuum, 5 steps): 25 s on 4 vCPUs (Intel Xeon 6975P-C).", "r²SCAN relaxation in a fixed cell (36 atoms, 36 k-points, cell with vacuum, 5 steps): 2.5 min on 16 vCPUs (AMD EPYC).", "r²SCAN single point, 5 runs: from 37 s (24 atoms, 81 k-points, cell with vacuum) to 4.0 min (12 atoms, 1,134 k-points) on 4 vCPUs, summing to 11 min.", "r²SCAN relaxation in a fixed cell (48 atoms, 36 k-points, cell with vacuum, 5 steps): 2.3 min on 16 vCPUs (AMD EPYC).", "r²SCAN single point (48 atoms, 45 k-points, cell with vacuum): 86 s on 16 vCPUs (AMD EPYC).", "Together these used 4.0 vCPU-hours.", "These runs were for 3 cuts of its faces together."]}}